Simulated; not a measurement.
{"formula": "C4H4N4Cl2", "space_group": "P2_1/c", "property": "orbital make-up of the electronic states", "method": {"name": "r²SCAN+rVV10, with Löwdin's projections of the states", "program": "our DFT code", "known_error": "In our tests on 61 crystals, our DFT code and VASP agreed within 0.05 eV on a centre and 1 point on a share nine times in ten, but another choice of orbitals often changes a share by 10 to 60% of itself, and typically moves a centre by 0.1 eV, or by 0.3 for an early metal's d and 0.7 for a metal's p."}, "notes": ["Our DFT code projects the states on free atoms' orbitals, made orthogonal by Löwdin's method, and our own script averages over energy, so counts and shares are approximate.", "A shell's centre is the mean energy of the middle 80% of its filled states, over all its element's atoms, and its marks are the means around their 10% and 90% points. Its count includes its share of the bonds, so a formally empty shell has one too.", "What a shell has below the lowest energy that is counted, as in the 2s bands of N, O and F, is left out, so its count can be short.", "Energies are from the valence-band top, and states are counted down to −12 eV. A shell may have gaps between its marks, so its centre is a mean and needn't be a level. Weight in a distant band can pull a mark far out, and the centre too.", "The shares of the highest filled and the lowest empty state are means over any states that are degenerate with them. Those within 0.3 eV can differ, since a flatter band nearby can outweigh that state.", "The rest of the states lies in shells that aren't named, such as most elements' outer s, or in no orbital, as between the atoms.", "The remaining notes are on the crystal's structure and ground state.", "In a crystal of molecules, the gap in r²SCAN+rVV10 was typically 35 to 45% narrower than by G₀W₀ in our tests."], "values": {"filled_shells": {"C 2p": {"electrons_per_atom": 2.0, "centre_eV": -6.41, "lower_mark_eV": -9.9, "upper_mark_eV": -1.4}, "H 1s": {"electrons_per_atom": 0.4, "centre_eV": -7.96, "lower_mark_eV": -9.6, "upper_mark_eV": -6.3}, "N 2p": {"electrons_per_atom": 3.6, "centre_eV": -5.29, "lower_mark_eV": -9.3, "upper_mark_eV": -1.7}, "Cl 3p": {"electrons_per_atom": 5.0, "centre_eV": -4.32, "lower_mark_eV": -7.4, "upper_mark_eV": -2.7}}, "shares_within_0.3_eV_of_the_valence_band_top_percent": {"N 2p": 52, "C 2p": 39, "Cl 3p": 6, "the rest": 3}, "shares_within_0.3_eV_of_the_conduction_band_bottom_percent": {"N 2p": 48, "C 2p": 40, "Cl 3p": 4, "H 1s": 1, "the rest": 7}, "shares_of_the_highest_filled_state_percent": {"N 2p": 55, "C 2p": 37, "Cl 3p": 5, "the rest": 3}, "shares_of_the_lowest_empty_state_percent": {"N 2p": 51, "C 2p": 33, "Cl 3p": 4, "H 1s": 1, "the rest": 10}}, "structure": {"cell": {"a": 3.617, "b": 14.491, "c": 6.559, "beta": 112.58}, "sites": [["C", "4e", 0.0898, 0.0563, 0.1814], ["C", "4e", 0.1743, 0.5812, 0.5321], ["H", "4e", -0.0086, 0.1618, 0.358], ["H", "4e", 0.3485, 0.0831, 0.5091], ["N", "4e", 0.1922, 0.1131, 0.36], ["N", "4e", 0.2605, 0.5273, 0.705], ["Cl", "4e", 0.3973, 0.6894, 0.5739]], "relaxed_in": "r²SCAN+rVV10", "starting_structure": "a measured one from the Crystallography Open Database"}, "ground_state": {"method": "r²SCAN+rVV10", "program": "our DFT code", "energy_above_hull_meV_per_atom": 189, "magnetic_order": "none"}, "notes_on_the_results": {"notes": ["The remaining notes are on the crystal's structure and ground state.", "Its volume ends 5% smaller than in the measured structure from which it began. The calculation leaves out thermal and zero-point expansion."]}, "run_times": {"this_property": ["Our DFT code, r²SCAN+rVV10 single point with density of states (28 atoms, 84 k-points, 576-point k-mesh for the density of states): 40 s on 16 vCPUs (AMD EPYC)."]}}